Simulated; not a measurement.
{"formula": "Ba3LaCd4", "space_group": "P4/mmm", "property": "plasma frequency and Fermi velocity", "method": {"name": "r²SCAN", "program": "The DFT code and BoltzTraP2 26.3.1", "known_error": "In our tests on 28 metals, its plasma frequencies missed the measured ones by 13% in the median and were mostly too high, most of all in the magnets Fe and FeSn, at 1.7 and 2.6 times the measured."}, "notes": ["BoltzTraP2 interpolated the bands from 84 irreducible k-points. The sums over the Fermi surface are at 300 K, without spin–orbit coupling. The plasma frequency is Drude's, unscreened. All electrons are taken to have one mean free path λ, which isn't calculated. Correlations that make electrons heavier are left out.", "These are the figures of the magnetic order that is given, and can change much with that order."], "caution": "The crystal's structure or ground state is in some doubt; see the notes after the results.", "structure": {"cell": {"a": 4.141, "c": 16.711}, "sites": [["Ba", "1a", 0, 0, 0], ["Ba", "2g", 0, 0, 0.2593], ["La", "1b", 0, 0, 0.5], ["Cd", "2h", 0.5, 0.5, 0.1277], ["Cd", "2h", 0.5, 0.5, 0.3966]], "relaxed_in": "r²SCAN", "starting_structure": "a calculated one from the Alexandria database"}, "values": {"plasma_frequency_eV": 3.3, "rms_fermi_velocity_1e5_m_per_s": 4.96, "resistivity_times_mean_free_path_1e-16_ohm_m2": 23.4, "lowest_plasma_frequency_eV": 2.26, "highest_plasma_frequency_eV": 3.71, "resistivity_times_mean_free_path_along_best_axis_1e-16_ohm_m2": 18.7, "resistivity_times_mean_free_path_along_worst_axis_1e-16_ohm_m2": 47.3, "spin_polarisation_of_current_percent": -13}, "ground_state": {"method": "r²SCAN", "program": "dft", "energy_above_hull_meV_per_atom": 5, "magnetic_order": "ferromagnetic", "kind_of_order_is_decided_in_this_method": false}, "notes_on_the_results": {"notes": ["The plasma frequency is 3.71 eV in the ab plane and 2.26 along c, with a root mean square of 3.30.", "The resistivity times λ is 18.7 × 10⁻¹⁶ Ω m² in the ab plane and 47.3 along c, with a harmonic mean of 23.4.", "The mean plasma frequency is 2.17 eV for the majority spin and 2.48 eV for the minority spin, which add in squares. In these sums the two spins have 0.29 and 0.31 states per eV and atom, with root-mean-square velocities of 4.69 and 5.20 × 10⁵ m/s. With one relaxation time, the current's spin polarisation is 13%, in favour of the minority spin.", "The remaining notes are on the crystal's structure and ground state.", "The magnetic order is undecided, since a rougher run with opposed spins, which are slight within the atomic spheres, ended near or below parallel spins and wasn't followed up. DFT often gives a metal weak moments that the real one lacks, so this one's may not be real."]}, "run_times": {"this_property": ["r²SCAN single point with band energies, 3 runs (8 atoms, 288 k-points, spin-polarised): from 13 s (bands at 40 k-points) to 41 s (bands at 320 k-points) on 16 vCPUs (AMD EPYC), summing to 71 s.", "BoltzTraP2, band interpolation and Boltzmann transport, 2 runs (8 atoms, 18 bands): 6 s (40 irreducible k-points) and 6 s (84 irreducible k-points) on 4 vCPUs (Intel Xeon).", "Together these used 20 vCPU-minutes."]}}